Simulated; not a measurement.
{"material": "amorphous Si₉₄Y₆ oxide", "family": "silicate, aluminate and oxynitride glasses", "design": {"Al": 0, "Mg": 0, "Sr": 0, "La": 0, "Y": 6, "Sc": 0, "Ta": 0, "Ti": 0, "nitrogen": 0}, "nominal_atomic_percent": {"Si": 31.65, "Y": 2.02, "O": 66.33}, "method": "A learned potential (a NEP fitted to r²SCAN) cooled 16 melts of about 400 atoms from 4152 K at 7 K/ps in LAMMPS. Anions were kept from pairing in the melts, and any percentage of N in the name is of the anions. The densities and neighbours are the potential's, at 300 K, over the 16 that stayed amorphous. The mean coordination counts the anions around a cation, which lie within 2.1 Å of Si and 3 Å of Y. The neighbours are counted in the same way. The rest are means over small cells, which the potential quenched faster. r²SCAN in the DFT code relaxed the atoms without spin, in a cell whose volume the potential had set, and HSE06 was run on the result. A gap lies between a cell's highest filled and lowest empty levels at Γ, so tail and defect states count. The formation energy is from the elements' crystals and O₂ and N₂ molecules, with no correction. The quench is many orders of magnitude faster than any real melt's, and the glass has no hydrogen or pores, so a deposited film may be denser or lighter. This composition may crystallise or unmix when it is really melted.", "check_against_measurements": {"summary": "This method's density was compared with 56 measurements on bulk silicate, aluminate and oxynitride glasses, of which 23 were new after the potential's last refit. It was 4% low on average and 11% low at worst, in the only glass with Ta, and a change between two glasses was off by 3.7% (root mean square). Only one glass had Ti, and every one with nitrogen also had Mg, Sr, Sc, Y or La. The number density is the same quantity over the known mean mass, so it has the same errors. No deposited film was compared, and nor was any gap, formation energy or coordination number.", "properties": {"density": {"bar": "met", "least_change_taken_as_resolved": "8%"}, "number density": {"bar": "met", "least_change_taken_as_resolved": "8%"}}}, "density_g_per_cm3": {"mean": 2.322, "standard_error": 0.014}, "atoms_per_nm3": {"mean": 65.697, "standard_error": 0.381}, "mean_coordination": {"mean": 4.102, "standard_error": 0.005}, "formation_energy_ev_per_atom": {"mean": -2.967, "standard_error": 0.007}, "r2scan_gap_ev": {"mean": 5.191, "standard_error": 0.136}, "hse06_gap_ev": {"mean": 6.27, "standard_error": 0.139}, "each_glass_density_g_per_cm3": [2.323, 2.322, 2.277, 2.287, 2.339, 2.282, 2.256, 2.395, 2.247, 2.266, 2.361, 2.321, 2.37, 2.358, 2.302, 2.444], "neighbours": {"Si": {"O": {"number": 4.001, "distance_angstrom": 1.624}}, "Y": {"O": {"number": 5.695, "distance_angstrom": 2.359}}}, "small_cells": {"asked": 6, "relaxed": 6, "with_hse06": 6, "whose_relaxation_ended_early": 0, "with_crystalline_order": 0}, "run_times": ["a learned potential's quench at 7 K/ps in LAMMPS, 4 melts to a run, 4 runs (401 atoms): 3,328 to 3,912 s each on 4 vCPUs (AMD EPYC, Intel Xeon).", "a learned potential's quench of 6 small cells in LAMMPS (80 atoms): 222 s on 4 vCPUs (AMD EPYC).", "r²SCAN relaxation, 6 runs (80 atoms): 29 to 100 s each on 16 vCPUs (AMD EPYC, Intel Xeon).", "r²SCAN single point, 6 runs (80 atoms): 5 to 16 s each on 16 vCPUs (AMD EPYC, Intel Xeon).", "HSE06 single point, 6 runs (80 atoms): 12 to 25 s each on 16 vCPUs (AMD EPYC, Intel Xeon)."]}